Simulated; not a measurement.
{"formula": "Ni3AuSi6", "space_group": "R-3m", "property": "Raman spectrum", "method": {"name": "harmonic modes at Γ, from force constants by perturbation theory in r²SCAN", "program": "The DFT code, with our own scripts for the modes and their symmetries", "known_error": "In our tests on 8 metals, half of 23 measured Raman lines were met within 2.1%, but three were 13 to 15% off."}, "notes": ["Only a few kinds of bond are examined in naming a mode's motion, so it may also stretch others.", "The lines' areas aren't calculated.", "The k-points can move a metal's low modes far: in our tests a denser mesh raised one by half in one metal, and made a large imaginary one real in another.", "The values leave out spin–orbit coupling."], "caution": "Some of these results are doubtful; see the notes after them.", "structure": {"cell": {"a": 3.749, "c": 33.659}, "sites": [["Ni", "3a", 0, 0, 0], ["Ni", "6c", 0, 0, 0.4245], ["Au", "3b", 0, 0, 0.5], ["Si", "6c", 0, 0, 0.0697], ["Si", "6c", 0, 0, 0.2142], ["Si", "6c", 0, 0, 0.3574]], "relaxed_in": "r²SCAN", "starting_structure": "a calculated one from the Materials Project"}, "values": {"lines_allowed_by_symmetry": 8, "strongest_line_cm-1": null, "strongest_line_percent_of_area": null, "strongest_line_efficiency_1e-9_per_cm_per_sr": null, "total_efficiency_1e-9_per_cm_per_sr": null, "lines": [{"frequency_cm-1": 71, "symmetry": "Eg", "kinetic_energy_and_motion": "Ni 60%, Si 40%"}, {"frequency_cm-1": 208, "symmetry": "A1g", "kinetic_energy_and_motion": "Si 55%, Ni 45%"}, {"frequency_cm-1": 290, "symmetry": "Eg", "kinetic_energy_and_motion": "Si 92%; stretches Ni–Si"}, {"frequency_cm-1": 294, "symmetry": "A1g", "kinetic_energy_and_motion": "Si 67%, Ni 33%"}, {"frequency_cm-1": 326, "symmetry": "Eg", "kinetic_energy_and_motion": "Si 89%; stretches Ni–Si"}, {"frequency_cm-1": 344, "symmetry": "A1g", "kinetic_energy_and_motion": "Si 100%"}, {"frequency_cm-1": 373, "symmetry": "Eg", "kinetic_energy_and_motion": "Si 79%, Ni 21%; stretches Ni–Si"}, {"frequency_cm-1": 418, "symmetry": "A1g", "kinetic_energy_and_motion": "Si 78%, Ni 22%; stretches Ni–Si"}], "optical_modes_by_where_symmetry_allows_them": {"Raman": "4A1g + 4Eg", "infrared": "5A2u + 5Eu"}}, "ground_state": {"method": "r²SCAN", "program": "dft", "energy_above_hull_meV_per_atom": 0, "magnetic_order": "none"}, "notes_on_the_results": {"notes": ["In r²SCAN the crystal has no gap, so any laser would be in resonance.", "A separate calculation of its harmonic spectrum, by frozen waves, found no imaginary mode at its own wavevectors."]}, "run_times": {"this_property": ["r²SCAN DFPT Γ-point phonons with their ground state (10 atoms, 784 k-points): 33 min on 16 vCPUs (AMD EPYC)."]}}